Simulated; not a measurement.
{"formula": "C4H8Cl2CoO2", "space_group": "C2/c", "property": "electric field gradients and quadrupole couplings", "method": {"name": "r²SCAN+rVV10", "program": "dft", "known_error": "In our tests on 74 crystals, none a known magnet or with a U, 83 quadrupole couplings lay typically 10% from the measured ones, but small ones can be far off, and in four salts with nearly degenerate d orbitals Fe's Mössbauer splittings were mostly 1.6 to 3 times too large."}, "notes": ["The gradients are for atoms at rest. Vzz is the tensor's principal value of largest size. A coupling is the size of eQVzz/h, for the isotope's tabulated quadrupole moment Q (Stone, IAEA, INDC(NDS)-0833, 2021). A site's number counts its element's sites in the structure's order.", "The gradients are those of the magnetic state, whose order, uneven filling of the orbitals or slight distortion can give a site a gradient or an asymmetry that the structure's symmetry forbids. Where it makes a site's atoms differ, the largest is given. An NQR line leaves out the hyperfine field of that order, which would split it.", "Our tests had no ²H. Where water or a CH₃, NH₃ or NH₄ group turns, a measured coupling is an average, and can be far smaller.", "The remaining notes are on the crystal's structure and ground state.", "Without a U, the gap in r²SCAN+rVV10 of a compound with moments on an open d shell can be several times too narrow.", "r²SCAN+rVV10 can choose the wrong magnetic order, or give one to a crystal that really has none."], "caution": "Some of these results are doubtful; see the notes after them.", "values": {"sites": {"Co": {"Vzz_1e21_V_per_m2": 8.96, "asymmetry": 0.82, "isotope": "59Co", "quadrupole_coupling_size_MHz": 90.9, "highest_NQR_line_MHz": 18.1}, "H1": {"Vzz_1e21_V_per_m2": 2.71, "asymmetry": 0.07, "isotope": "2H", "quadrupole_coupling_size_MHz": 0.187, "highest_NQR_line_MHz": 0.144}, "H2": {"Vzz_1e21_V_per_m2": 2.6, "asymmetry": 0.08, "isotope": "2H", "quadrupole_coupling_size_MHz": 0.18, "highest_NQR_line_MHz": 0.138}, "H3": {"Vzz_1e21_V_per_m2": 2.69, "asymmetry": 0.07, "isotope": "2H", "quadrupole_coupling_size_MHz": 0.186, "highest_NQR_line_MHz": 0.143}, "H4": {"Vzz_1e21_V_per_m2": 2.61, "asymmetry": 0.08, "isotope": "2H", "quadrupole_coupling_size_MHz": 0.181, "highest_NQR_line_MHz": 0.139}, "C1": {"Vzz_1e21_V_per_m2": 4.54, "asymmetry": 0.17}, "C2": {"Vzz_1e21_V_per_m2": 4.55, "asymmetry": 0.2}, "O": {"Vzz_1e21_V_per_m2": -19.1, "asymmetry": 0.65, "isotope": "17O", "quadrupole_coupling_size_MHz": 11.8, "highest_NQR_line_MHz": 3.31}, "Cl": {"Vzz_1e21_V_per_m2": -7.83, "asymmetry": 0.32, "Vzz_axis": "at 89° to its shortest bond (to Co)", "isotope": "35Cl", "quadrupole_coupling_size_MHz": 15.5, "highest_NQR_line_MHz": 7.87}}}, "structure": {"cell": {"a": 8.14, "b": 13.801, "c": 6.37, "beta": 103.77}, "sites": [["Co", "4e", 0, 0.0543, 0.25], ["H", "8f", 0.0495, 0.2467, 0.0378], ["H", "8f", 0.1128, 0.2165, 0.695], ["H", "8f", 0.1267, 0.3922, 0.6164], ["H", "8f", 0.1461, 0.3663, 0.3495], ["C", "8f", 0.0866, 0.2425, 0.5282], ["C", "8f", 0.1697, 0.3389, 0.5154], ["O", "8f", 0.1504, 0.1712, 0.4025], ["Cl", "8f", 0.1772, 0.0589, 0.9861]], "relaxed_in": "r²SCAN+rVV10", "starting_structure": "a measured one from the Crystallography Open Database"}, "ground_state": {"method": "r²SCAN+rVV10", "program": "dft", "energy_above_hull_meV_per_atom": 171, "magnetic_order": "ferromagnetic", "kind_of_order_is_decided_in_this_method": false}, "notes_on_the_results": {"notes": ["By Löwdin's projections, Cl's p orbital along the axis of Vzz holds 1.94 electrons, and the two across it 1.85 each on average. These counts move charge from anions to cations, so they compare only between sites with like neighbours, and to about 0.03 electron. In our tests an imbalance of under 0.2 electron followed the gradient poorly.", "Where the asymmetry is near 1, Vzz's sign and axis say little.", "The remaining notes are on the crystal's structure and ground state.", "The magnetic order is undecided, since the lowest states are too close to rank with confidence."]}, "run_times": {"this_property": ["r²SCAN+rVV10 single point with electric field gradients, 2 runs (34 atoms, 160 k-points, spin-polarised): 73 to 81 s each on 16 vCPUs (AMD EPYC).", "r²SCAN+rVV10 single point (34 atoms, 160 k-points, spin-polarised): 1.8 min on 16 vCPUs (AMD EPYC).", "Together these used 70 vCPU-minutes."]}}